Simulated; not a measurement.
{"formula": "Sr5Ca3Mn7TiO24", "space_group": "Cm", "property": "electric field gradients and quadrupole couplings", "method": {"name": "r²SCAN+U (U = 1.7 eV on Mn and 1.4 eV on Ti)", "program": "dft", "known_error": "In our tests on 74 crystals, none a known magnet or with a U, 83 quadrupole couplings lay typically 10% from the measured ones, but small ones can be far off, and in four salts with nearly degenerate d orbitals Fe's Mössbauer splittings were mostly 1.6 to 3 times too large."}, "notes": ["The gradients are for atoms at rest. Vzz is the tensor's principal value of largest size. A coupling is the size of eQVzz/h, for the isotope's tabulated quadrupole moment Q (Stone, IAEA, INDC(NDS)-0833, 2021). A site's number counts its element's sites in the structure's order.", "The gradients are those of the magnetic state, whose order, uneven filling of the orbitals or slight distortion can give a site a gradient or an asymmetry that the structure's symmetry forbids. Where it makes a site's atoms differ, the largest is given. An NQR line leaves out the hyperfine field of that order, which would split it.", "The remaining notes are on the crystal's structure and ground state.", "In our tests on oxides, the gap in r²SCAN with a U missed measured ones by 0.5 eV on average, and was about as often too wide as too narrow.", "r²SCAN+U can choose the wrong magnetic order, or give one to a crystal that really has none."], "caution": "Some of these results are doubtful; see the notes after them.", "values": {"sites": {"Sr1": {"Vzz_1e21_V_per_m2": 2.41, "asymmetry": 0.24, "isotope": "87Sr", "quadrupole_coupling_size_MHz": 17.8, "highest_NQR_line_MHz": 2.95}, "Sr2": {"Vzz_1e21_V_per_m2": -2.42, "asymmetry": 0.02, "isotope": "87Sr", "quadrupole_coupling_size_MHz": 17.9, "highest_NQR_line_MHz": 2.98}, "Sr3": {"Vzz_1e21_V_per_m2": -1.85, "asymmetry": 0.65, "isotope": "87Sr", "quadrupole_coupling_size_MHz": 13.7, "highest_NQR_line_MHz": 2.2}, "Sr4": {"Vzz_1e21_V_per_m2": -1.85, "asymmetry": 0.7, "isotope": "87Sr", "quadrupole_coupling_size_MHz": 13.7, "highest_NQR_line_MHz": 2.18}, "Ca1": {"Vzz_1e21_V_per_m2": 0.81, "asymmetry": 0.93, "isotope": "43Ca", "quadrupole_coupling_size_MHz": 0.799, "highest_NQR_line_MHz": 0.155}, "Ca2": {"Vzz_1e21_V_per_m2": -1.26, "asymmetry": 0.29, "isotope": "43Ca", "quadrupole_coupling_size_MHz": 1.24, "highest_NQR_line_MHz": 0.263}, "Mn1": {"Vzz_1e21_V_per_m2": -0.31, "asymmetry": 0.48, "Vzz_axis": "at 22° to its shortest bond (to O)", "isotope": "55Mn", "quadrupole_coupling_size_MHz": 2.46, "highest_NQR_line_MHz": 0.71}, "Mn2": {"Vzz_1e21_V_per_m2": 0.26, "asymmetry": 0.95, "Vzz_axis": "at 15° to its shortest bond (to O)", "isotope": "55Mn", "quadrupole_coupling_size_MHz": 2.07, "highest_NQR_line_MHz": 0.552}, "Mn3": {"Vzz_1e21_V_per_m2": -4.01, "asymmetry": 0.02, "Vzz_axis": "towards a neighbouring O", "isotope": "55Mn", "quadrupole_coupling_size_MHz": 32.0, "highest_NQR_line_MHz": 9.59}, "Mn4": {"Vzz_1e21_V_per_m2": 0.7, "asymmetry": 0.49, "Vzz_axis": "towards a neighbouring O", "isotope": "55Mn", "quadrupole_coupling_size_MHz": 5.56, "highest_NQR_line_MHz": 1.6}, "Mn5": {"Vzz_1e21_V_per_m2": -3.62, "asymmetry": 0.11, "Vzz_axis": "towards a neighbouring O", "isotope": "55Mn", "quadrupole_coupling_size_MHz": 28.8, "highest_NQR_line_MHz": 8.63}, "Ti": {"Vzz_1e21_V_per_m2": -0.196, "asymmetry": 0.2, "isotope": "49Ti", "quadrupole_coupling_size_MHz": 1.17, "highest_NQR_line_MHz": 0.25}, "O1": {"Vzz_1e21_V_per_m2": 12.0, "asymmetry": 0.03, "isotope": "17O", "quadrupole_coupling_size_MHz": 7.41, "highest_NQR_line_MHz": 2.22}, "O2": {"Vzz_1e21_V_per_m2": 12.2, "asymmetry": 0.08, "isotope": "17O", "quadrupole_coupling_size_MHz": 7.54, "highest_NQR_line_MHz": 2.26}, "O3": {"Vzz_1e21_V_per_m2": 6.8, "asymmetry": 0.09, "isotope": "17O", "quadrupole_coupling_size_MHz": 4.21, "highest_NQR_line_MHz": 1.26}, "O4": {"Vzz_1e21_V_per_m2": 7.21, "asymmetry": 0.07, "isotope": "17O", "quadrupole_coupling_size_MHz": 4.46, "highest_NQR_line_MHz": 1.34}, "O5": {"Vzz_1e21_V_per_m2": 7.22, "asymmetry": 0.03, "isotope": "17O", "quadrupole_coupling_size_MHz": 4.47, "highest_NQR_line_MHz": 1.34}, "O6": {"Vzz_1e21_V_per_m2": 12.4, "asymmetry": 0.0, "isotope": "17O", "quadrupole_coupling_size_MHz": 7.65, "highest_NQR_line_MHz": 2.3}, "O7": {"Vzz_1e21_V_per_m2": 12.4, "asymmetry": 0.03, "isotope": "17O", "quadrupole_coupling_size_MHz": 7.64, "highest_NQR_line_MHz": 2.29}, "O8": {"Vzz_1e21_V_per_m2": 12.3, "asymmetry": 0.03, "isotope": "17O", "quadrupole_coupling_size_MHz": 7.62, "highest_NQR_line_MHz": 2.28}, "O9": {"Vzz_1e21_V_per_m2": 11.9, "asymmetry": 0.11, "isotope": "17O", "quadrupole_coupling_size_MHz": 7.36, "highest_NQR_line_MHz": 2.2}, "O10": {"Vzz_1e21_V_per_m2": 12.0, "asymmetry": 0.09, "isotope": "17O", "quadrupole_coupling_size_MHz": 7.4, "highest_NQR_line_MHz": 2.22}, "O11": {"Vzz_1e21_V_per_m2": 11.9, "asymmetry": 0.11, "isotope": "17O", "quadrupole_coupling_size_MHz": 7.38, "highest_NQR_line_MHz": 2.21}, "O12": {"Vzz_1e21_V_per_m2": 7.01, "asymmetry": 0.12, "isotope": "17O", "quadrupole_coupling_size_MHz": 4.34, "highest_NQR_line_MHz": 1.3}, "O13": {"Vzz_1e21_V_per_m2": 11.7, "asymmetry": 0.09, "isotope": "17O", "quadrupole_coupling_size_MHz": 7.22, "highest_NQR_line_MHz": 2.16}, "O14": {"Vzz_1e21_V_per_m2": 12.0, "asymmetry": 0.05, "isotope": "17O", "quadrupole_coupling_size_MHz": 7.41, "highest_NQR_line_MHz": 2.22}}}, "structure": {"cell": {"a": 10.765, "b": 10.693, "c": 7.544, "beta": 90.03}, "sites": [["Sr", "2a", 0, 0, 0], ["Sr", "2a", -0.0008, 0, 0.4981], ["Sr", "2a", 0.4967, 0, -0.0005], ["Sr", "4b", 0.2462, 0.2492, 0.0004], ["Ca", "2a", 0.4945, 0, 0.4972], ["Ca", "4b", 0.2486, 0.247, 0.4974], ["Mn", "2a", 0.2481, 0, 0.2522], ["Mn", "2a", 0.2481, 0, 0.7458], ["Mn", "2a", 0.7457, 0, 0.2513], ["Mn", "4b", 0.4978, 0.2489, 0.2521], ["Mn", "4b", 0.4976, 0.2491, 0.7458], ["Ti", "2a", 0.7454, 0, 0.7453], ["O", "2a", 0.2661, 0, 0.9993], ["O", "2a", 0.2283, 0, 0.4988], ["O", "2a", 0.7202, 0, 0.4945], ["O", "2a", 0.7673, 0, 0.0034], ["O", "4b", 0.1196, 0.3735, 0.7687], ["O", "4b", 0.1212, 0.3754, 0.2262], ["O", "4b", 0.123, 0.1252, 0.2333], ["O", "4b", 0.1232, 0.1251, 0.7654], ["O", "4b", 0.3693, 0.3714, 0.2797], ["O", "4b", 0.373, 0.1243, 0.2797], ["O", "4b", 0.373, 0.1243, 0.7179], ["O", "4b", 0.3721, 0.3705, 0.7218], ["O", "4b", 0.5267, 0.2448, 0.4986], ["O", "4b", 0.4772, 0.2516, 0.9996]], "relaxed_in": "r²SCAN+U (U = 1.7 eV on Mn and 1.4 eV on Ti)", "starting_structure": "a calculated one from the Materials Project"}, "ground_state": {"method": "r²SCAN+U", "program": "dft", "energy_above_hull_meV_per_atom": 38, "magnetic_order": "ferrimagnetic", "kind_of_order_is_decided_in_this_method": false}, "notes_on_the_results": {"notes": ["By Löwdin's projections, Mn3's d orbitals hold 4.97 electrons, and dxy + dx²−y² − (dxz + dyz)/2 − dz² is −0.03, with z along the axis of Vzz; Mn4's d orbitals hold 4.98 electrons, and dxy + dx²−y² − (dxz + dyz)/2 − dz² is +0.01, with z along the axis of Vzz; Mn5's d orbitals hold 4.98 electrons, and dxy + dx²−y² − (dxz + dyz)/2 − dz² is −0.03, with z along the axis of Vzz. These counts move charge from anions to cations, so they compare only between sites with like neighbours, and to about 0.03 electron. A positive imbalance makes Vzz more positive, but uneven p orbitals, which aren't counted, often outweigh it.", "Where the asymmetry is near 1, Vzz's sign and axis say little.", "The remaining notes are on the crystal's structure and ground state.", "The magnetic order is undecided, since the lowest states are too close to rank with confidence."]}, "run_times": {"this_property": ["r²SCAN+U single point with electric field gradients (40 atoms, 96 k-points, spin-polarised): 2.8 min on 16 vCPUs (Intel Xeon).", "r²SCAN+U single point (40 atoms, 96 k-points, spin-polarised): 3.2 min on 16 vCPUs (Intel Xeon).", "Together these used 96 vCPU-minutes."]}}